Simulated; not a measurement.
{"formula": "Ti4PdN2", "space_group": "Cmcm", "property": "electric field gradients and quadrupole couplings", "method": {"name": "r²SCAN", "program": "dft", "known_error": "In our tests on 74 crystals, 83 quadrupole couplings of various elements lay typically 10% from the measured ones, and within 25% four times in five, though small ones can be far off."}, "notes": ["The gradients are for atoms at rest. Vzz is the tensor's principal value of largest size. A coupling is the size of eQVzz/h, for the isotope's tabulated quadrupole moment Q (Stone, IAEA, INDC(NDS)-0833, 2021). A site's number counts its element's sites in the structure's order."], "caution": "Some of these results are doubtful; see the notes after them.", "structure": {"cell": {"a": 3.061, "b": 10.396, "c": 10.955}, "sites": [["Ti", "4a", 0, 0, 0], ["Ti", "4c", 0, 0.4149, 0.25], ["Ti", "8f", 0, 0.2589, 0.604], ["Pd", "4c", 0, 0.1089, 0.25], ["N", "8f", 0, 0.3664, 0.0594]], "relaxed_in": "r²SCAN", "starting_structure": "a calculated one from the Alexandria database"}, "values": {"sites": {"Ti1": {"Vzz_1e21_V_per_m2": 2.83, "asymmetry": 0.26, "isotope": "49Ti", "quadrupole_coupling_size_MHz": 16.9, "highest_NQR_line_MHz": 3.6}, "Ti2": {"Vzz_1e21_V_per_m2": 1.97, "asymmetry": 0.23, "isotope": "49Ti", "quadrupole_coupling_size_MHz": 11.7, "highest_NQR_line_MHz": 2.5}, "Ti3": {"Vzz_1e21_V_per_m2": 1.0, "asymmetry": 0.48, "isotope": "49Ti", "quadrupole_coupling_size_MHz": 5.99, "highest_NQR_line_MHz": 1.25}, "Pd": {"Vzz_1e21_V_per_m2": null}, "N": {"Vzz_1e21_V_per_m2": -0.04, "asymmetry": 0.63, "Vzz_axis": "towards a neighbouring Ti", "isotope": "14N", "quadrupole_coupling_size_MHz": 0.021, "highest_NQR_line_MHz": 0.019}}}, "ground_state": {"method": "r²SCAN", "program": "dft", "energy_above_hull_meV_per_atom": 38, "magnetic_order": "none"}, "notes_on_the_results": {"notes": ["In 10²¹ V/m², Vzz comes out as −8.95 (asymmetry 0.71) at Pd. That isn't given as a value, since it's what is left of large parts that cancel, on which our codes have disagreed.", "At N, a coarser mesh of k-points changes the gradient by 20%.", "By Löwdin's projections, N's p orbital along the axis of Vzz holds 1.43 electrons, and the two across it 1.43 each on average. These counts move charge from anions to cations, so they compare only between sites with like neighbours, and to about 0.03 electron. In our tests an imbalance of under 0.2 electron followed the gradient poorly.", "At Ti1, Ti2 and Ti3, a coarser mesh of k-points may change the gradient by up to a quarter, or by 0.04 × 10²¹ V/m² where it is small."]}, "run_times": {"this_property": ["r²SCAN single point with electric field gradients, 2 runs (14 atoms): 12 s (576 k-points) and 18 s (1,176 k-points) on 16 vCPUs (AMD EPYC).", "r²SCAN single point (14 atoms, 576 k-points): 15 s on 16 vCPUs (AMD EPYC).", "Together these used 12 vCPU-minutes."]}}